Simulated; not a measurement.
{"subject": "2H-WS₂ with N on 2.08% of the S sites (7.7×10²⁰ cm⁻³)", "series": ["Dopants on 2.08% of the S sites of 2H-WS₂ (7.7×10²⁰ cm⁻³)", "N on S in 2H-WS₂"], "host": {"name": "2H-WS₂", "space_group": "P6_3/mmc", "conventional_vectors_ang": {"a": [3.17, 0.0, 0.0], "b": [-1.585, 2.746, 0.0], "c": [0.0, 0.0, 12.494]}, "about": "Its lattice was relaxed beforehand in our DFT code, with r²SCAN+rVV10. It's the bulk layered crystal, and not a monolayer. Where the cell has several layers, only one holds a dopant.", "conduction_edge_at": "0.53 of the way from Γ to K", "valence_edge_at": "Γ"}, "cell": {"about": "One neutral dopant in a periodic cell with the undoped lattice, so the dopants form an ordered array, all of them substitutional, with no pairs, clusters or compensating defects. It doesn't show whether so much can be dissolved, or how much of it would be active in a real sample. In particular, one neutral dopant can't form a negative DX centre by taking another's electron.", "formula": "W24S47N", "nearest_dopants_apart_ang": 11.0, "vectors_ang": [[0.0, -10.983, 0.0], [-9.511, -5.491, 0.0], [0.0, 0.0, -12.494]]}, "structure": {"method": "r²SCAN+rVV10 in VASP 6.6.1 (our patched build), on a k-mesh of 3×3×3, through Γ, with our own optimiser. PBEsol first relaxed 6 starts with no symmetry in a cell of 72 atoms: the dopant on its site, with its neighbours moved out or in, with a bond broken in either of two ways, and shaken. r²SCAN+rVV10 then relaxed the lowest few there, each with the symmetry that it nearly had, and the best once more with no symmetry and a bond stretched. A form with less symmetry is taken only if it's lower by about 0.03 eV. In r²SCAN+rVV10, a dopant whose valence differs from the replaced atom's began with a moment, and unless one is given lost it, or was lower without it. A hybrid's own relaxation, which wasn't run, might trap a carrier that this leaves free.", "site": "S site, beside 3 W", "point_group": "3m", "keeps_the_site's_symmetry": true, "dopant's_move_ang": 0.56, "bonds_ang": ["W 2.019", "W 2.019", "W 2.019"], "the_replaced_atom's_bonds_ang": ["W 2.409", "W 2.409", "W 2.409"], "atoms_near_the_dopant_ang": ["N 0.000 0.000 0.000", "W 0.000 1.736 1.030", "W -1.504 -0.868 1.030", "W 1.504 -0.868 1.030", "S 0.000 0.000 2.728", "S -1.563 -2.699 -0.557", "S 3.119 -0.004 -0.557", "S 1.563 -2.699 -0.557", "S -1.556 2.703 -0.557", "S -3.119 -0.004 -0.557", "S 1.556 2.703 -0.557", "W 3.169 1.830 0.996", "W 0.000 -3.660 0.996", "W -3.170 1.830 0.996", "S -1.587 -2.740 2.557", "S 3.166 -0.004 2.557", "S 1.587 -2.740 2.557", "S -1.580 2.744 2.557", "S -3.167 -0.004 2.557", "S 1.580 2.744 2.557", "S 0.000 1.826 -3.660", "S -1.581 -0.913 -3.660", "S 1.581 -0.913 -3.660"]}, "lattice_strain": {"method": "r²SCAN+rVV10 in VASP 6.6.1 (our patched build): the doped cell's stress, less the undoped cell's and corrected for the plane waves' cutoff and the forces left on its atoms, over the host's stiffness. This is the strain that would free the cell, to first order, averaged over the dopant's orientations. It includes the free carriers' own effect. The bands below are at the undoped lattice, and the gap's further change is the undoped host's under this strain, in r²SCAN+rVV10.", "known_error": "Against measured lattices, for 17 dopants in Si, Ge, diamond, GaAs, GaSb and two oxides, the median error in the strain over the dopants' density was 0.25 Å³, or 9%, with every sign right, which passed our check. In those oxides, Nb's in SrTiO₃ was 1% too large, and Sn's in In₂O₃ 37% too small. It has no layered host.", "mean_linear_strain_percent": -0.223, "by_axis_percent": {"across c": -0.092, "along c": -0.486}, "linear_strain_over_the_dopants'_density_ang3": -2.91, "gap's_further_change_eV": -0.024}, "bands": {"method": "Each method is a self-consistent run in VASP 6.6.1 (our patched build) on the structure above, with a Gaussian smearing of 0.08 eV and no spin–orbit coupling. Our own script unfolds its orbitals by projecting them on the host's Bloch states. A doped cell's band edge is where most of the weight of the host's edge state has gone, so the dopant's own states may lie in the gap beyond it. Where the dopant splits degenerate states, an edge or valley is the mean of those that fold onto one k-point of the cell. Changes are from the same cell with no dopant, and an edge's own shift is against the mean potential at the cores of the host's atoms beyond the dopant's neighbours. A share on an atom is that of the weight within all the atoms' spheres. Carriers count as free where over half of their orbital (or 35%, if that gives a whole number of them) lies on the host's few states nearest the edge, or nearly all on its nearest dozen, and the edge itself holds some. Two filled orbitals that share one such state evenly count as one. The plane waves reach 430 eV, with the PAW files N_GW, S_GW and W_sv. The undoped host's Fermi surface for that many carriers comes from fine k-meshes of its primitive cell, in the same method, at 0 K, and gives the rigid bands' values. The unfolded band's shift and slope at 2 pairs of k-points then give the values with the dopant, and those with the same carriers in a uniform background in its place. Those points lie away from the array's Bragg planes, on HSE06's surface for the nearest of 0.5, 1, 2 or 3 carriers in the cell. An ordered array also slows an orbital just by mixing in the host's states that it folds nearby, as a random alloy wouldn't. So the slope is divided by that which the same mixture of up to 14 of the nearest would have in the rigid bands. The Fermi level and the edges keep the array's repulsion between those states, except among nearly level ones, whose mean is taken. The optical mass is ne²/ε₀ωp², with ωp unscreened, so a measured plasma edge lies lower by about √ε∞. It has no enhancement by phonons. None of these functionals has the carriers' dynamical screening, which narrows a real doped crystal's gap, and only the hybrid has part of their exchange.", "known_error": "The masses missed our check against measured plasma energies: for 10 pairs of host and dopant, HSE06's median error was 32%, and the meta-GGAs' 19 to 34%. In HSE06, Mo in In₂O₃ got no mass, and counts as a miss. P in Ge was within 1%, Sn in In₂O₃ about 10% too light, C in GaAs 45% too heavy, and Nb in SrTiO₃ 65% too light. Two labs' masses for Al in ZnO themselves differ by a factor of 1.8. The rise of the absorption edge, or of the Fermi level over the valence edge, missed our check: for 10 donors in oxides and GaN, HSE06's was always above the measured one, by a median of 0.24 eV, or 82%, and the meta-GGAs' by 0.23 to 0.29 eV. It had the right order in 39 of the 41 pairs of one lab's samples that differ by over 0.05 eV. The gap's narrowing by carriers missed our check: for Si in β-Ga₂O₃ and Zn in GaAs, HSE06 gave only about 12% of that inferred from measurements, and the meta-GGAs about 5%. Which of a dopant's carriers are bound, and its own levels, weren't checked against measurements, and one dopant in a cell can't be a mixture of charge states. Mo on 6.25% of In₂O₃'s In sites has no free electrons here in HSE06, though measured Mo-doped films have 2 to 5×10²⁰ cm⁻³. In our tests on F in ZnO and Al in Si, a cutoff of 620 eV with finer grids moved the meta-GGAs' change of gap, Fermi level and mass by at most 1%. For Al in 54 atoms of Si, a finer k-mesh moved HSE06's by 3%, 1% and under 1%. The array's shape matters. For 147 dopants in two shapes of cell, scaled to one concentration, r²SCAN's change of gap differed by a median of 0.012 eV (28% of it), and for one in ten by over 0.04 eV, or more than its own size. Between two shapes of cell, for 120 donors and acceptors in r²SCAN, the dopant's effect on the Fermi level differed by a median of 0.006 eV (2% of its depth), and for one in ten by over 0.04 eV (9%). Its effect on the mass differed by under 4% of the mass for nine in ten. ", "HSE06, a screened hybrid": {"k_mesh": "2×2×2, shifted off Γ", "spin": "It was run without spin.", "outcome": "The dopant mixes so strongly with the host's valence band that its holes are neither clearly free nor clearly bound, so they are given no number, Fermi level or mass.", "undoped_gap_eV": 1.576, "conduction_edge": {"shift_eV": 0.072, "weight_kept_percent": 95, "on_the_dopant_percent": 0.3, "split_between": [{"shift_eV": 0.021, "weight_percent": 49}, {"shift_eV": 0.078, "weight_percent": 27}, {"shift_eV": 0.152, "weight_percent": 10}, {"shift_eV": 0.229, "weight_percent": 10}]}, "valence_edge": {"note": "It isn't well defined, since the dopant spreads its weight over levels that lie well apart.", "split_between": [{"shift_eV": -0.725, "weight_percent": 16}, {"shift_eV": 0.26, "weight_percent": 81}]}, "next_valleys": [{"band": "conduction", "at": "0.25 of the way from K to H", "from_the_edge_when_undoped_eV": 0.123, "change_eV": -0.101}], "valence_band_at_the_level_that_one_hole_for_each_dopant_would_reach": {"slope_over_the_undoped_band's": 0.93, "at_each_pair_of_k_points": [0.93, 0.93], "with_only_the_seven_nearest_put_down_to_the_array": 0.85, "with_the_array's_own_slowing": 0.7, "weight_kept_percent": 55, "on_the_dopant_percent": 11.0, "mostly_in_its_shell": "p", "on_the_replaced_atom_when_undoped_percent": 0.6}}, "r²SCAN, a meta-GGA": {"k_mesh": "5×5×5, through Γ", "spin": "It was run without spin.", "outcome": "Each dopant gives 1 free hole to the host's valence band, or 7.7×10²⁰ cm⁻³.", "undoped_gap_eV": 1.149, "gap_change_eV": -0.104, "conduction_edge": {"shift_eV": 0.065, "weight_kept_percent": 94, "on_the_dopant_percent": 0.2, "split_between": [{"shift_eV": 0.023, "weight_percent": 52}, {"shift_eV": 0.075, "weight_percent": 28}, {"shift_eV": 0.198, "weight_percent": 14}]}, "valence_edge": {"shift_eV": 0.169, "weight_kept_percent": 82, "on_the_dopant_percent": 5.0, "split_between": [{"shift_eV": -0.7, "weight_percent": 14}, {"shift_eV": 0.169, "weight_percent": 82}]}, "next_valleys": [{"band": "conduction", "at": "0.25 of the way from K to H", "from_the_edge_when_undoped_eV": 0.169, "change_eV": -0.093}], "free_holes": {"with_the_dopant": {"optical_mass_in_electron_masses": 0.873, "unscreened_plasma_energy_eV": 1.1}, "undoped_in_a_uniform_background": {"gap_change_eV": 0.009, "fermi_level_below_the_valence_edge_eV": 0.423, "optical_mass_in_electron_masses": 0.774, "unscreened_plasma_energy_eV": 1.17}, "undoped_with_rigid_bands": {"fermi_level_below_the_valence_edge_eV": 0.424, "optical_mass_in_electron_masses": 0.772, "optical_mass_by_axis": {"across c": 0.728, "along c": 0.878}, "unscreened_plasma_energy_eV": 1.17, "states_at_the_fermi_level_per_eV_cm3": 3.1e+21}, "rigid_bands'_change_with_spin_orbit_coupling": {"fermi_level's_depth_eV": -0.001, "optical_mass_percent": 1}}, "band_at_the_fermi_surface": {"slope_over_the_undoped_band's": 0.88, "at_each_pair_of_k_points": [0.88, 0.89], "with_only_the_seven_nearest_put_down_to_the_array": 0.82, "with_the_array's_own_slowing": 0.7, "weight_kept_percent": 58, "on_the_dopant_percent": 11.0, "mostly_in_its_shell": "p", "on_the_replaced_atom_when_undoped_percent": 0.7}, "notes": ["It's given no Fermi level with the dopant, since in such layered cells the sampled k-points often disagree with the cell's own k-mesh. Its mass rests on the same points, and so is uncertain.", "The mass with the dopant is rough, and may change much with the cell, since the band keeps only 58% of its weight at the sampled k-points."]}, "TASK, a meta-GGA made for band gaps": {"k_mesh": "5×5×5, through Γ", "spin": "It was run without spin.", "outcome": "Each dopant gives 1 free hole to the host's valence band, or 7.7×10²⁰ cm⁻³.", "undoped_gap_eV": 1.373, "gap_change_eV": -0.123, "conduction_edge": {"shift_eV": 0.062, "weight_kept_percent": 94, "on_the_dopant_percent": 0.3, "split_between": [{"shift_eV": 0.003, "weight_percent": 29}, {"shift_eV": 0.068, "weight_percent": 53}, {"shift_eV": 0.188, "weight_percent": 11}]}, "valence_edge": {"shift_eV": 0.186, "weight_kept_percent": 82, "on_the_dopant_percent": 5.1, "split_between": [{"shift_eV": -0.699, "weight_percent": 14}, {"shift_eV": 0.186, "weight_percent": 82}]}, "next_valleys": [{"band": "conduction", "at": "0.25 of the way from K to H", "from_the_edge_when_undoped_eV": 0.023, "change_eV": -0.088}], "free_holes": {"with_the_dopant": {"optical_mass_in_electron_masses": 0.816, "unscreened_plasma_energy_eV": 1.14}, "undoped_in_a_uniform_background": {"gap_change_eV": 0.005, "fermi_level_below_the_valence_edge_eV": 0.44, "optical_mass_in_electron_masses": 0.744, "unscreened_plasma_energy_eV": 1.19}, "undoped_with_rigid_bands": {"fermi_level_below_the_valence_edge_eV": 0.441, "optical_mass_in_electron_masses": 0.743, "optical_mass_by_axis": {"across c": 0.698, "along c": 0.853}, "unscreened_plasma_energy_eV": 1.19, "states_at_the_fermi_level_per_eV_cm3": 3e+21}}, "band_at_the_fermi_surface": {"slope_over_the_undoped_band's": 0.91, "at_each_pair_of_k_points": [0.91, 0.91], "with_only_the_seven_nearest_put_down_to_the_array": 0.85, "with_the_array's_own_slowing": 0.71, "weight_kept_percent": 58, "on_the_dopant_percent": 10.0, "mostly_in_its_shell": "p", "on_the_replaced_atom_when_undoped_percent": 0.7}, "notes": ["It's given no Fermi level with the dopant, since in such layered cells the sampled k-points often disagree with the cell's own k-mesh. Its mass rests on the same points, and so is uncertain.", "The mass with the dopant is rough, and may change much with the cell, since the band keeps only 58% of its weight at the sampled k-points."]}, "LAK, a meta-GGA made for gaps and bonding": {"k_mesh": "5×5×5, through Γ", "spin": "It was run without spin.", "outcome": "Each dopant gives 1 free hole to the host's valence band, or 7.7×10²⁰ cm⁻³.", "undoped_gap_eV": 1.193, "gap_change_eV": -0.109, "conduction_edge": {"shift_eV": 0.065, "weight_kept_percent": 94, "on_the_dopant_percent": 0.3, "split_between": [{"shift_eV": 0.023, "weight_percent": 49}, {"shift_eV": 0.072, "weight_percent": 31}, {"shift_eV": 0.191, "weight_percent": 15}]}, "valence_edge": {"shift_eV": 0.174, "weight_kept_percent": 83, "on_the_dopant_percent": 4.7, "split_between": [{"shift_eV": -0.731, "weight_percent": 13}, {"shift_eV": 0.174, "weight_percent": 83}]}, "next_valleys": [{"band": "conduction", "at": "0.25 of the way from K to H", "from_the_edge_when_undoped_eV": 0.164, "change_eV": -0.086}], "free_holes": {"with_the_dopant": {"optical_mass_in_electron_masses": 0.84, "unscreened_plasma_energy_eV": 1.12}, "undoped_in_a_uniform_background": {"gap_change_eV": 0.003, "fermi_level_below_the_valence_edge_eV": 0.437, "optical_mass_in_electron_masses": 0.756, "unscreened_plasma_energy_eV": 1.18}, "undoped_with_rigid_bands": {"fermi_level_below_the_valence_edge_eV": 0.437, "optical_mass_in_electron_masses": 0.756, "optical_mass_by_axis": {"across c": 0.715, "along c": 0.852}, "unscreened_plasma_energy_eV": 1.18, "states_at_the_fermi_level_per_eV_cm3": 3e+21}}, "band_at_the_fermi_surface": {"slope_over_the_undoped_band's": 0.9, "at_each_pair_of_k_points": [0.9, 0.9], "with_only_the_seven_nearest_put_down_to_the_array": 0.84, "with_the_array's_own_slowing": 0.72, "weight_kept_percent": 60, "on_the_dopant_percent": 9.8, "mostly_in_its_shell": "p", "on_the_replaced_atom_when_undoped_percent": 0.7}, "notes": ["It's given no Fermi level with the dopant, since in such layered cells the sampled k-points often disagree with the cell's own k-mesh. Its mass rests on the same points, and so is uncertain.", "The mass with the dopant is rough, and may change much with the cell, since the band keeps only 60% of its weight at the sampled k-points."]}, "agreement": "The methods that give one agree on the number of free carriers. At the undoped lattice the gap narrows in r²SCAN, TASK and LAK. Against the rigid bands', the optical mass rises in r²SCAN, TASK and LAK."}, "run_times": ["PBEsol relaxation of a doped cell in VASP, 6 runs (72 atoms): 613 to 1,870 s each on 8 vCPUs (AMD EPYC).", "r²SCAN+rVV10 relaxation of a doped cell in VASP, 2 runs (72 atoms): 2,134 to 5,136 s each on 32 vCPUs (Intel Xeon).", "r²SCAN bands of the doped cell in VASP (72 atoms): 1,421 s on 32 vCPUs (Intel Xeon).", "r²SCAN+rVV10 stress of the doped cell in VASP (72 atoms): 2,822 s on 32 vCPUs (AMD EPYC).", "r²SCAN+rVV10 stress of the undoped cell in VASP (72 atoms): 1,275 s on 32 vCPUs (AMD EPYC).", "r²SCAN bands of the undoped cell in VASP (72 atoms): 1,256 s on 32 vCPUs (Intel Xeon).", "r²SCAN bands of the undoped cell with carriers in a uniform background in VASP (72 atoms): 1,271 s on 32 vCPUs (AMD EPYC).", "TASK bands of the doped cell in VASP (72 atoms): 1,037 s on 32 vCPUs (AMD EPYC).", "TASK bands of the undoped cell in VASP (72 atoms): 962 s on 32 vCPUs (Intel Xeon).", "TASK bands of the undoped cell with carriers in a uniform background in VASP (72 atoms): 1,053 s on 32 vCPUs (Intel Xeon).", "LAK bands of the doped cell in VASP (72 atoms): 1,731 s on 32 vCPUs (AMD EPYC).", "LAK bands of the undoped cell in VASP (72 atoms): 1,447 s on 32 vCPUs (Intel Xeon).", "LAK bands of the undoped cell with carriers in a uniform background in VASP (72 atoms): 1,559 s on 32 vCPUs (AMD EPYC).", "HSE06 bands of the doped cell in VASP (72 atoms): 10,309 s on 32 vCPUs (Intel Xeon).", "HSE06 bands of the undoped cell in VASP (72 atoms): 9,705 s on 32 vCPUs (AMD EPYC).", "HSE06 bands of the undoped cell with carriers in a uniform background in VASP (72 atoms): 12,612 s on 32 vCPUs (AMD EPYC)."]}